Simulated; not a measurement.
{"formula": "Y2Te2S", "space_group": "Ibam", "property": "refractive index and optical absorption", "method": {"name": "r²SCAN+rVV10 by independent particles, moved to HSE06's gap, without excitons, local fields, phonons or spin–orbit coupling", "program": "dft", "known_error": "In our tests on 54 crystals with direct gaps over 1.2 eV, it missed the refractive index measured below the gap by 3% on average, while Abbe numbers were about a quarter too high, and absorption near the edge was often only half the measured."}, "notes": ["If p, d or f levels of Te form a band edge, spin–orbit coupling mixes them, which can brighten a weak or forbidden transition, though not one that parity forbids, and can shrink the spread between polarisations.", "Coordinates of k are in the reciprocal axes of the conventional cell."], "caution": "Some of these results are doubtful; see the notes after them.", "values": {"refractive_index_at_long_wavelengths": 2.83, "electronic_permittivity": 8.01, "refractive_index_at_589_nm": 3.18, "refractive_index_at_589_nm_by_polarisation": {"along a": 3.04, "along b": 3.29, "along c": 3.25}, "birefringence_at_long_wavelengths": 0.167, "birefringence_at_589_nm": 0.244, "abbe_number": null, "onset_of_direct_absorption_at_1_per_μm_eV": 1.89, "onset_above_band_gap_eV": 1.33, "onset_of_direct_absorption_at_10_per_μm_eV": 2.74, "direct_absorption_at_589_nm_per_μm": 4.2, "efficiency_of_an_ideal_solar_cell_0.5_μm_thick_by_direct_absorption_percent": 4.1}, "structure": {"cell": {"a": 7.928, "b": 11.557, "c": 6.384}, "sites": [["Y", "8j", 0.2335, 0.1002, 0], ["Te", "8j", 0.1274, 0.3524, 0], ["S", "4a", 0, 0, 0.25]], "relaxed_in": "r²SCAN+rVV10", "starting_structure": "a calculated one from the Alexandria database"}, "ground_state": {"method": "r²SCAN+rVV10", "program": "dft", "energy_above_hull_meV_per_atom": 60, "magnetic_order": "none"}, "notes_on_the_results": {"notes": ["Every transition is moved up by 0.46 eV, which makes the least direct gap 1.44 eV, as in HSE06. The band gap in HSE06 is 0.55 eV, and without phonons nothing is absorbed between the two.", "The transition across r²SCAN+rVV10's least direct gap, at the zone-boundary point k = (0, 1, 0), is forbidden or nearly so: its Kane energy 2|p|²/m is under 0.01 eV. The first transition at that point whose mean Kane energy is 1 eV or more lies 1.50 eV higher.", "Direct absorption that is under 1 per μm, but can still matter in a thick piece, begins at the least direct gap of 1.44 eV.", "Some polarisation reaches 1 per μm at 1.87 eV, and at 2.52 eV all of them do, a spread of 0.65 eV. By axis, it is first reached at 2.52 eV along a, 1.87 eV along b and 2.25 eV along c.", "Up to 8 eV, the mean ε₂, smoothed by 0.1 eV, has a peak of 12 at 5.1 eV.", "Light of 589 nm lies above the direct gap, so the index there is the real part of a complex one, which we haven't tested and which can change fast with the wavelength. The mean index rises by 0.0689 from 656 to 486 nm, for an Abbe number of 31.7, which doesn't count, since the crystal absorbs at or near those wavelengths.", "Sunlight (AM1.5G) offers 64.8 mA/cm² above the band gap of 0.55 eV, of which a film 500 nm thick on a mirror, with no reflection at its front, absorbs 17.6 by direct transitions. With only the radiative loss of a perfect absorber with that gap, a film's efficiency would be 4.1%. With so indirect a gap a real film also absorbs with a phonon's help, as silicon does, and could be far more efficient.", "Spin–orbit coupling, which is left out, narrows the band gap by 0.11 eV, but hardly changes the least direct one.", "The onsets share the error of HSE06's gap. In our tests on 27 semiconductors to which it gave under 1 eV, HSE06 missed the measured gap by 0.2 eV on average.", "The remaining notes are on the crystal's structure and ground state.", "In r²SCAN+rVV10, a gap as narrow as this crystal's is often half the real one, or less."]}, "run_times": {"this_property": ["HSE06 single point with band energies (10 atoms, 75 k-points, bands at 2 k-points): 31 s on 16 vCPUs (AMD EPYC).", "r²SCAN+rVV10 single point with independent-particle optics, 2 runs (10 atoms, 128 k-points): 30 s (1 k-point for the optics, 37 empty bands) and 6.0 min (72 empty bands, k·p interpolation between the k-points) on 4 vCPUs (AMD EPYC).", "Together these used 34 vCPU-minutes."]}}